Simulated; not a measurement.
{"formula": "Ca2AgO2(AsO4)", "space_group": "Cmc2_1", "property": "Bader charges", "method": {"name": "r²SCAN, with Bader's analysis of the density", "program": "our DFT code", "known_error": "In our tests on over 100 crystals, our DFT code's and VASP's mean charges of an element differed by 0.01 e in the median, and by about 0.3 e at most, in perchlorates, where our DFT code's match a calculation with all the electrons."}, "notes": ["Sites are numbered by element in the order of the structure's list, and are given only where an element's atoms differ by 0.05 e or more.", "A Bader charge is not an oxidation state: in a salt it's usually smaller, and in an alloy it also counts how the atoms share the space.", "Our own script averages the atoms' charges, and gives any maximum of the density on a bond between two like atoms of a non-metal or metalloid to those atoms.", "The remaining notes are on the crystal's structure and ground state.", "In our tests on oxides and fluorides of Cu or Ag that is beyond divalent, the gap in r²SCAN was typically 45 to 65% narrower than HSE06's, which may itself be too wide."], "values": {"mean_charges_e": {"Ag": 1.18, "Ca": 1.64, "As": 2.78, "O": -1.21}, "charges_of_unlike_sites_e": {"O1": -1.3, "O2": -1.33, "O3": -1.31, "O4": -1.0}, "mean_basin_volumes_Å3": {"Ag": 16.5, "Ca": 12.2, "As": 8.0, "O": 16.0}}, "structure": {"cell": {"a": 9.081, "b": 11.52, "c": 5.549}, "sites": [["Ag", "4a", 0, 0.0179, 0], ["Ca", "8b", 0.1904, 0.3827, 0.0171], ["As", "4a", 0, 0.313, 0.5629], ["O", "4a", 0, 0.3092, 0.2592], ["O", "4a", 0, 0.4488, 0.6882], ["O", "8b", 0.1524, 0.2509, 0.6803], ["O", "8b", 0.1556, 0.0133, 0.2539]], "relaxed_in": "r²SCAN", "starting_structure": "a calculated one from the Open Quantum Materials Database"}, "ground_state": {"method": "r²SCAN", "program": "our DFT code", "energy_above_hull_meV_per_atom": 68, "magnetic_order": "none"}, "run_times": {"this_property": ["Our DFT code, r²SCAN single point with Bader charges (20 atoms, 128 k-points): 49 s on 4 vCPUs (AMD EPYC)."]}}